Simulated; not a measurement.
{"formula": "Li2ZrF6", "space_group": "P-31m", "property": "the optical frequencies, with the atoms that move in each", "method": {"name": "lattice dynamics at Γ, starting from the crystal as relaxed in BEEF-vdW", "program": "VASP 6.6.1", "run_in": "BEEF-vdW", "as_run": ["VASP calculated the vibrations at Γ from displacements in BEEF-vdW, for the relaxed crystal."], "in_general": "The harmonic frequencies at the zone centre of the primitive cell are calculated in the ground state's own method and magnetic order, for a metal or an insulator. They leave out the longitudinal shift, anharmonicity and the rest of the zone, so they can't show that a crystal is stable. Against 15 or more crystals' measurements, r²SCAN's and HSE06's highest frequency was typically 2 or 3% off, more if soft. Our DFT code gives the force constants, or VASP the forces on displaced atoms, from which our own scripts take them. The scripts impose the crystal's symmetry and the acoustic sum rule, and find the modes."}, "notes": ["VASP calculated the vibrations at Γ from displacements in BEEF-vdW, for the relaxed crystal."], "structure": {"cell": {"a": 5.092, "c": 4.737}, "sites": [["Li", "2c", "1/3", "2/3", 0], ["Zr", "1b", 0, 0, 0.5], ["F", "6k", 0.3246, 0, 0.2457]], "relaxed_in": "BEEF-vdW", "starting_structure": "a measured one from the Crystallography Open Database"}, "values": {"lowest_optical_vibration_at_Γ_in_cm⁻¹": 165, "highest_vibration_at_Γ_without_the_longitudinal_shift_in_cm⁻¹": 548}, "notes_on_the_results": {"notes": ["Optical vibrations at Γ in cm⁻¹, each with the element that has the largest share of its kinetic energy: 165 (×2, 100% F), 172 (64% F), 179 (×2, 74% F), 187 (59% F), 204 (59% Li), 221 (×2, 72% F), 235 (×2, 99% F), 250 (×2, 61% Li), 254 (100% F), 263 (69% Li), 298 (100% F), 318 (×2, 84% Li), 418 (×2, 69% F), 454 (×2, 85% F), 467 (54% F), 548 (100% F). In a polar crystal these are the transverse frequencies.", "Each element's frequency in cm⁻¹, if one of its atoms moved in every primitive cell, all in step, with the other atoms held, as a root mean square over sites and directions: Li 281, Zr 253 and F 298. The root mean square of all the frequencies at Γ, with the three acoustic ones as zero, is 290 cm⁻¹."]}, "run_times": {"this_calculation": ["VASP, BEEF-vdW forces in one displaced cell for Γ phonons, 8 runs (9 atoms, 96 k-points): 45 to 98 s each on 16 vCPUs, summing to 9.6 min."]}}